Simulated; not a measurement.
{"fragment": "CF", "formula": "CF", "covered_by": "O*, 10 in the cell, or 9.8 a nm²", "face": "Ru(0001)", "about": "Part of a network of reactions for the thermal atomic layer deposition of Ru on itself. The slab was cut from the crystal at rev-vdW-DF2's lattice (a = 2.711, c = 4.276 Å), and is 6.4 Å thick, with its lowest 50% of atoms held. In rev-vdW-DF2's tests of this slab with Cl, CO and an adatom, a finer k-mesh than the energies' moved an energy of adsorption by up to 0.01 eV (0.5%), a wider cell (where the site was the same) by 0.01 eV (0.6%), and more held layers by 0.07 eV (3.3%), where the percentages are of those energies' mean size.", "method": "Plane-wave PAW DFT in our DFT code. rev-vdW-DF2 made the structures and vibrations, from starts that learned potentials proposed, and r²SCAN+rVV10, optB88-vdW and RPBE are single points on those structures. optB88-vdW is close kin to rev-vdW-DF2, so their agreement shows little. RPBE has no dispersion, so it binds large fragments too weakly, to the slab and to each other. A star marks what is adsorbed. Energies are electronic, with no zero-point energy unless they say so. PET-MAD ran with D3 dispersion. The slab is Ru64, with its lowest 32 atoms held, in a cell of 1.02 nm² by 22.5 Å, with a dipole correction. Its k-mesh is 2×2 shifted for structures and 3×3 shifted for energies, which are extrapolated from a Gaussian smearing of 0.2 eV. Each energy had a search for lower electronic states. rev-vdW-DF2's also tested for a magnet, and the other methods have spin only where it found one. In a bond or a structure the slab's atoms are marked (s) and the layer's (l), and z is from the slab's highest atom under the layer alone. Atoms count as bonded within 1.22 times the sum of their covalent radii plus 0.1 Å, and hollows of different stacking aren't told apart. Wavenumbers are with the slab held still, so by the reduced mass the stretch of a bond to one of its atoms is too low, by up to about half where that atom is much the lighter. The layer is held still too, so the stretch of a heavy atom's bond to one of its light atoms can be several times too low. The layer's copies are spectators, and whatever the equation names is added to them. Every structure has that same count, which stay whole on the slab but are arranged anew, and its energy is taken against the layer alone, as its own search arranged it, which needn't be the lowest way. What is added can squeeze the spectators into the rest of a small cell, which can cost more than on a wide face at this coverage. Only a metal atom that is added, bare or in a complex, may bond to spectators, and not if one of its ligands is their like. Any other bond to one counts as another species, and so as another step. Whether such a layer would form, or last at a process's temperature, isn't tested here.", "the_layer_alone_in_rev-vdW-DF2": {"copies_by_their_bonds": {"O to 3 Ru": 10}}, "known_errors": ["Against 9 binding energies of H, O and small molecules on Ru, Rh and Ir, derived from measurements, the mean absolute error was 0.33 eV (29% of the mean size) in rev-vdW-DF2, 0.49 (43%) in r²SCAN+rVV10, 0.33 (29%) in optB88-vdW and 0.29 (25%) in RPBE. In rev-vdW-DF2, all of them were too strong. RPBE's error is mostly that of NH₃ and two alkanes, which it binds too weakly or not at all. In rev-vdW-DF2, 7 differences between them of over 0.2 eV (0.61 on average) were 25% off, and 100% had the right sign. So rev-vdW-DF2 missed our pass mark (0.2 eV and 25%, with differences under 50% off and 85% right in sign). Trends between faces are barely tested. No measured case had a halogen, a precursor or a large ligand, or was on Mo or a compound.", "That check is of clean faces. Among spectators only two values were checked, water's binding among O on Ru and CO's barrier to burning among O on Rh (with 0.44 of a layer, against the measured 0.5), and the mean absolute error was 0.18 eV (20% of the mean size) in rev-vdW-DF2, 0.33 (37%) in r²SCAN+rVV10, 0.18 (21%) in optB88-vdW and 0.27 (30%) in RPBE. These are too few for a pass.", "A lower arrangement may exist. A fragment that is no step's reactant has seldom had such a start.", "Of 161 random states and tops on covered faces, a search twice as long from another seed found one lower by over 0.1 eV for 29 (18%), by 1.12 eV at most, and only a higher one for 25. It found one for 1 of the 2 that had none.", "In 14 random cases with no spin in the narrower cells, VASP's r²SCAN+rVV10 gave the saddles' heights over their two ends within 0.008 eV of this program's on average (1.0% of their mean size), and 0.04 eV at worst."], "search": "The learned potential PET-MAD relaxed 72 starts, and then 32 changes to the lowest. Some were set aside, as it bonded to a spectator (16 starts); a spectator rose out of contact with the slab (1 start). Another learned potential relaxed the lowest again. DFT relaxed 4 of the proposed structures.", "reaction": "CH4(g) + HF(g) → CF* + 2.5 H2(g)", "its_energy_eV": {"covered": {"rev-vdW-DF2": 1.73, "r²SCAN+rVV10": 1.78, "optB88-vdW": 1.77, "RPBE": 2.36, "range": "0.63 eV, 33% of their mean size (0.05 eV without RPBE)", "signs": "agree"}, "clean": {"rev-vdW-DF2": 1.04, "r²SCAN+rVV10": 1.12, "optB88-vdW": 1.06, "RPBE": 1.57}}, "rise_from_the_clean_face_eV": {"rev-vdW-DF2": 0.69, "r²SCAN+rVV10": 0.66, "optB88-vdW": 0.71, "RPBE": 0.79, "range": "0.13 eV, 18% of their mean size (0.05 eV without RPBE)", "signs": "agree"}, "in_rev-vdW-DF2": {"bonded": "C to 3 Ru", "bonded_on_the_clean_face": "C to 3 Ru", "bonds_to_the_slab_Å": {"C1–Ru(s)": [2.01, 2.01, 2.03]}, "own_bonds_Å": {"C1–F2": 1.31}, "bader_charge_e": -0.34, "bader_charges_e": {"C1": 0.27, "F2": -0.61}, "work_function_eV": {"the_layer_alone": 6.38, "with_it": 6.32}, "wavenumbers_cm-1": "147 151 410 459 479 1232", "to_the_nearest_spectators_Å": ["C1–O(l) 3.04", "C1–O(l) 3.08", "C1–O(l) 3.08"], "structure_Å": "C1 0.00 0.00 1.31; F2 -0.01 0.00 2.62; Ru(s) 0.00 -1.50 -0.04; Ru(s) -1.32 0.76 -0.04; Ru(s) 1.29 0.75 -0.04; O(l) -2.64 1.52 1.23; O(l) 2.65 1.57 1.20; O(l) -0.04 -3.08 1.20"}, "run_times": ["a search for a fragment's layers with the learned potential PET-MAD (82 atoms): 707 s on 16 vCPUs (AMD EPYC).", "anneals by molecular dynamics, and relaxations with a learned potential, and not DFT (74 atoms): 107 s on one shared H100.", "relaxations with a learned potential, and not DFT, 2 runs (74 to 76 atoms): 1 s each on one shared H100.", "rev-vdW-DF2 relaxation of a slab in our DFT code, 8 runs (74 to 76 atoms): 36 to 208 s each on 16 vCPUs (AMD EPYC, Intel Xeon).", "rev-vdW-DF2 single point on a slab in our DFT code, with a search for lower electronic states, 3 runs (74 to 76 atoms): 18 to 229 s each on 16 vCPUs (AMD EPYC).", "a search for a fragment's poses with the learned potential PET-MAD (66 atoms): 80 s on 16 vCPUs (AMD EPYC).", "a search for a fragment's poses among spectators with the learned potential PET-MAD (76 atoms): 213 s on 16 vCPUs (Intel Xeon).", "r²SCAN+rVV10 single point on a slab in our DFT code, with a search for lower electronic states, 2 runs (74 to 76 atoms): 125 to 302 s each on 16 vCPUs (AMD EPYC, Intel Xeon).", "optB88-vdW single point on a slab in our DFT code, with a search for lower electronic states, 2 runs (74 to 76 atoms): 40 to 109 s each on 16 vCPUs (AMD EPYC, Intel Xeon).", "RPBE single point on a slab in our DFT code, with a search for lower electronic states, 2 runs (74 to 76 atoms): 33 to 37 s each on 16 vCPUs (AMD EPYC).", "rev-vdW-DF2 force constants of an adsorbate by finite differences in our DFT code (76 atoms): 191 s on 16 vCPUs (AMD EPYC)."]}